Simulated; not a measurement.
{"formula": "HfNiSn", "space_group": "F-43m", "property": "shifts of the vibrations at Γ with pressure", "method": {"name": "harmonic modes at Γ, from force constants by perturbation theory in r²SCAN, in cells with 2% less and more volume, with the shape and atoms relaxed", "program": "The DFT code, with our own scripts for the modes and their slopes", "known_error": "In our tests on 14 insulators without moments, half of 62 measured slopes, all under 10 cm⁻¹ per GPa, were met within 0.4, and nine in ten within 1.1."}, "notes": ["A Grüneisen parameter is −d ln ν/d ln V, and a slope is that times the frequency over the bulk modulus, both at zero pressure and 0 K.", "Polar modes are taken at their transverse frequencies.", "In our tests, two codes' Grüneisen parameters differed by up to 0.15 for lines above 170 cm⁻¹, and mostly by up to 0.4 for those from 90 to 150, and none under 90 was compared.", "The values leave out spin–orbit coupling.", "The remaining notes are on the crystal's structure and ground state.", "In an intermetallic compound, boride, carbide or silicide of a transition metal, the gap in r²SCAN can be too wide as well as too narrow."], "caution": "The crystal's structure or ground state is in some doubt; see the notes after the results.", "values": {"highest_mode_slope_cm-1_per_GPa": 2.9, "highest_mode_gruneisen_parameter": 1.79, "least_gruneisen_parameter_of_modes_from_50_cm-1": 1.73, "modes": [{"frequency_cm-1": 172, "symmetry": "T2", "allowed_in": "Raman and infrared", "gruneisen_parameter": 1.73, "slope_cm-1_per_GPa": 2.1, "kinetic_energy_and_motion": "Sn 53%, Hf 45%"}, {"frequency_cm-1": 228, "symmetry": "T2", "allowed_in": "Raman and infrared", "gruneisen_parameter": 1.79, "slope_cm-1_per_GPa": 2.9, "kinetic_energy_and_motion": "Ni 82%"}], "bulk_modulus_GPa": 138}, "structure": {"cell": {"a": 6.077}, "sites": [["Hf", "4a", 0, 0, 0], ["Ni", "4c", 0.25, 0.25, 0.25], ["Sn", "4b", 0.5, 0.5, 0.5]], "relaxed_in": "r²SCAN", "starting_structure": "a calculated one from the Materials Project"}, "ground_state": {"method": "r²SCAN", "program": "dft", "energy_above_hull_meV_per_atom": 0, "magnetic_order": "none"}, "notes_on_the_results": {"notes": ["A separate calculation of its harmonic spectrum, by frozen waves, found no imaginary mode at its own wavevectors.", "The remaining notes are on the crystal's structure and ground state.", "Learned potentials relaxed some other structures of this formula and put them higher, and DFT didn't calculate them, so one may still be lower."]}, "run_times": {"this_property": ["r²SCAN relaxation in a fixed cell, 3 runs (3 atoms, 9×9×9 k-mesh, 1 step): 6 to 7 s each on 4 vCPUs (AMD EPYC), summing to 19 s.", "r²SCAN DFPT Γ-point phonons with their ground state, 3 runs (3 atoms, 7×7×7 k-mesh): 17 to 20 s each on 4 vCPUs (Intel Xeon), summing to 56 s.", "Together these used 5.0 vCPU-minutes."]}}